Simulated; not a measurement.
{"formula": "Sr3Cu2Cd2As4", "space_group": "P-3m1", "property": "band gap", "method": {"name": "HSE06, without phonons or spin–orbit coupling, but for the values that name the coupling", "program": "dft", "known_error": "In our tests on 80 compounds of Cu or Ag, HSE06 missed the measured gap by 0.35 eV on average, and was usually too narrow."}, "structure": {"cell": {"a": 4.347, "c": 16.021}, "sites": [["Sr", "1a", 0, 0, 0], ["Sr", "2c", 0, 0, 0.2631], ["Cu", "2d", "1/3", "2/3", 0.1326], ["Cd", "2d", "1/3", "2/3", 0.5609], ["As", "2d", "1/3", "2/3", 0.3819], ["As", "2d", "1/3", "2/3", 0.8684]], "relaxed_in": "r²SCAN", "starting_structure": "a calculated one, made by putting other elements into a structure from the Materials Project or the Crystallography Open Database and relaxing it with the learned potential PET-OMat"}, "values": {"band_gap_eV": 0.82, "gap_type": "direct", "valence_top_at": "Γ", "conduction_bottom_at": "Γ", "least_direct_gap_eV": 0.82, "band_gap_with_spin_orbit_eV": 0.79}, "ground_state": {"method": "r²SCAN", "program": "dft", "energy_above_hull_meV_per_atom": 13, "band_gap_eV": 0.5, "magnetic_order": "none"}, "notes_on_the_results": {"notes": ["The gap with spin–orbit coupling is HSE06's, less the 0.03 eV that the coupling takes from the gap in r²SCAN on this structure."]}, "run_times": {"this_property": ["HSE06 single point (11 atoms, 72 k-points): 46 s on 16 vCPUs (Intel Xeon).", "r²SCAN+SOC single point with band energies (11 atoms, 72 k-points, with a search for the band edges over many further k-points): 23 s on 16 vCPUs (Intel Xeon).", "Together these used 18 vCPU-minutes.", "Of these, the runs added for a study of the band edges with spin–orbit coupling (methods run: r²SCAN+SOC) used 6.1 vCPU-minutes.", "A calculation may also rest on runs that weren't added for it."]}}